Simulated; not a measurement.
{"formula": "LaCuO2", "space_group": "R-3m", "property": "the electronic and static permittivities, Born charges and optical vibrations at Γ", "method": {"name": "the dielectric response, starting from the crystal as relaxed in r²SCANh", "program": "our DFT code", "run_in": "r²SCANh", "as_run": ["Our DFT code calculated the response to a field and the vibrations at Γ by perturbation theory in r²SCANh, for the relaxed crystal."], "by_quantity": ["birefringence: r²SCANh, of the electrons alone, at long wavelengths; in size", "refractive index: r²SCANh, of the electrons alone, at long wavelengths"], "in_general": "Perturbation theory gives the electronic permittivity and, except in most magnets, the Born charges. Where it can't take the ground state's functional, another stands in. Harmonic vibrations give the ions' part. Against measurements, r²SCAN's electronic permittivity was typically 5% off (HSE06's 2%), at worst 31% high or 66% low, and the top frequency 3%. Across 120 crystals, r²SCAN's static permittivity was typically 4% off below 20, and 21% above. Our DFT code gives the electrons' response and force constants. A repeat uses VASP. Our own scripts take slopes where runs give only forces or Berry phases, impose symmetry and sum rules, find the modes, and apply Gonze and Lee's formulas."}, "notes": ["Our DFT code calculated the response to a field and the vibrations at Γ by perturbation theory in r²SCANh, for the relaxed crystal."], "structure": {"cell": {"a": 3.844, "c": 16.918}, "sites": [["La", "3a", 0, 0, 0], ["Cu", "3b", 0, 0, 0.5], ["O", "6c", 0, 0, 0.3939]], "relaxed_in": "r²SCANh", "starting_structure": "a measured one from the Crystallography Open Database"}, "values": {"electronic_permittivity": 4.24, "static_permittivity": 11.7, "refractive_index": 2.058, "birefringence": 0.14, "lowest_optical_vibration_at_Γ_in_cm⁻¹": 117, "highest_vibration_at_Γ_without_the_longitudinal_shift_in_cm⁻¹": 656, "highest_vibration_at_Γ_with_the_longitudinal_shift_in_cm⁻¹": 709}, "notes_on_the_results": {"notes": ["Electronic permittivity ε∞, with the ions held: 4.43 in the plane of a and b and 3.86 along c, with a mean of 4.24. Well below the gap and above the vibrations, the mean gives a refractive index of 2.058, and the birefringence is 0.140, with the lower index for a field along c.", "Born charges in e, as means over directions: La +4.13 (principal values +3.25, +4.56 and +4.56), Cu +0.26 (principal values −0.29, −0.29 and +1.37), O −2.19.", "Static permittivity, with the ions free and the cell held: 13.8 in the plane of a and b and 7.60 along c, with a mean of 11.7. Of the 7.48 that the ions add to the mean, 3.60 comes from the vibration at 285 cm⁻¹ (kinetic energy 86% O), 2.63 from that at 117 cm⁻¹ (67% Cu and 33% La) and 0.88 from that at 200 cm⁻¹ (43% Cu, 41% La and 16% O). The polar vibrations' mean frequency, weighted by what each adds and taken over inverse squares, is 170 cm⁻¹.", "Optical vibrations at Γ, without the longitudinal shift, in cm⁻¹: 117* (×2), 200*, 285* (×2), 307 (×2), 621*, 656. Those marked * are infrared-active. The lowest one's kinetic energy is 67% Cu and 33% La, and the highest one's 100% O. With the field that a long polar wave brings, the highest frequency in any direction is 709 cm⁻¹, and that vibration's kinetic energy is 78% O and 21% Cu."]}, "run_times": {"this_calculation": ["Our DFT code, r²SCANh DFPT Γ-point phonons with their ground state (4 atoms, 196 k-points): 2.4 min on 16 vCPUs (Intel Xeon).", "Our DFT code, r²SCANh single point (4 atoms, 108 k-points): 7 s on 16 vCPUs (AMD EPYC).", "Our DFT code, r²SCANh DFPT permittivity and Born charges with their ground state (4 atoms, 108 k-points): 1.8 min on 16 vCPUs (AMD EPYC).", "Together these used 69 vCPU-minutes."]}}